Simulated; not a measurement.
{"formula": "Mn2FeO5", "space_group": "Cmcm", "property": "band gap", "method": {"name": "HSE06, without phonons or spin–orbit coupling", "program": "dft", "known_error": "In our tests HSE06 and r²SCAN disagreed on which magnets are half-metals, as on Co₂MnSi and Co₂FeSi, and we have no test of one spin's gap against measurement."}, "notes": ["HSE06 exaggerates a metal's splitting of the spins, and can make a half-metal of one that really has no such gap, or no moments.", "The calculation keeps the crystal's symmetry, so it could miss a gap that needs orbitals or charges to order, or atoms to pair.", "The remaining notes are on the crystal's structure and ground state.", "r²SCAN+U can choose the wrong magnetic order, or give one to a crystal that really has none."], "caution": "The crystal's structure or ground state is in some doubt; see the notes after the results.", "structure": {"cell": {"a": 3.872, "b": 9.525, "c": 9.56}, "sites": [["Mn", "8f", 0, 0.1381, 0.0596], ["Fe", "4c", 0, 0.8005, 0.25], ["O", "4c", 0, 0.2247, 0.25], ["O", "8f", 0, 0.0518, 0.615], ["O", "8f", 0, 0.3149, 0.5587]], "relaxed_in": "r²SCAN+U (U = 1.7 eV on Mn and 2.5 eV on Fe)", "starting_structure": "a calculated one from the Open Quantum Materials Database"}, "values": {"band_gap_eV": 0.0, "gap_of_one_spin_eV": 4.61, "sizes_of_the_largest_moments_within_atomic_spheres_μB": {"Fe": 3.92, "Mn": 3.04, "O": 0.19}}, "ground_state": {"method": "r²SCAN+U", "program": "dft", "energy_above_hull_meV_per_atom": 54, "band_gap_eV": 0.0, "magnetic_order": "ferrimagnetic"}, "notes_on_the_results": {"notes": ["It is a half-metal in HSE06: the minority spin has a gap of 4.61 eV, with the Fermi level about 2.2 eV above the gap's lower edge.", "In r²SCAN+U it is a half-metal too.", "The remaining notes are on the crystal's structure and ground state.", "The crystal comes out as a metal with its U, which suits insulators: a U favours moments, and an order of charges or orbitals that would open a gap can be missed."]}, "run_times": {"this_property": ["HSE06 single point with band energies, 2 runs (16 atoms, 96 k-points, bands at 8 k-points, spin-polarised): 6.7 to 7.9 min each on 16 vCPUs (AMD EPYC).", "PBEsol+U single point, 2 runs (16 atoms, 24 k-points, spin-polarised): 13 to 14 s each on 4 vCPUs (AMD EPYC).", "PBEsol+U search for the lowest filling of the orbitals (16 atoms, 24 k-points, spin-polarised, light settings): 14 s on 4 vCPUs (AMD EPYC).", "Together these used 4.0 vCPU-hours."]}}